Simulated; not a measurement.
{"material": "amorphous Si₅₄Mg₄₀B₆ oxide", "nominal_atomic_percent": {"B": 2.33, "Mg": 15.56, "O": 61.09, "Si": 21.01}, "how_its_cells_were_made": "The learned potential PET-MAD-S 1.6 cooled 6 melts of about 99 atoms (starting temperature 4100 to 4500 K) at 110 to 120 K/ps, with its pressure corrected to DFT's, to 45% of their starting temperature, and then to 300 K in a few ps. VASP, in r²SCAN+rVV10 without spin, then relaxed each glass's atoms and volume at 0 K. Springs kept the hot anions from pairing. So fast a quench leaves more disorder than a real glass has, and the composition may really crystallise or unmix.", "cell": "Number 6 of 6. One cell's values scatter about the glass's.", "atoms_in_the_cell": {"B": 2, "Mg": 16, "O": 61, "Si": 21}, "structure": {"method": "A learned potential's quench, last relaxed in r²SCAN+rVV10 by our DFT code.", "cubic_cell_side_angstrom": 10.893, "positions_angstrom": {"B": [[2.07, 6.9, 2.86], [0.22, 0.14, 5.95]], "Mg": [[2.19, 10.3, 9.83], [10.87, 1.22, 9.93], [3.76, 5.01, 1.46], [7.49, 8.0, 8.31], [1.09, 8.44, 4.5], [3.92, 7.82, 0.49], [2.17, 0.53, 4.45], [2.69, 6.17, 5.94], [3.42, 3.37, 5.8], [8.33, 10.65, 6.91], [8.15, 2.69, 9.26], [10.21, 3.67, 1.39], [0.16, 8.89, 7.79], [3.39, 4.8, 8.95], [8.24, 5.7, 3.23], [7.36, 7.17, 0.93]], "O": [[10.29, 10.47, 6.88], [3.69, 1.68, 4.87], [8.05, 1.95, 7.39], [6.03, 2.81, 1.07], [8.58, 9.61, 0.1], [6.87, 6.88, 9.9], [6.83, 4.24, 9.94], [1.98, 8.89, 8.47], [5.74, 2.09, 6.28], [0.25, 10.29, 10.4], [4.69, 10.47, 6.27], [2.5, 9.6, 5.17], [7.93, 2.52, 4.77], [4.89, 0.46, 1.69], [7.58, 9.92, 8.6], [2.71, 3.5, 1.7], [5.49, 7.53, 1.78], [2.32, 3.41, 9.93], [0.7, 7.36, 2.77], [8.98, 7.1, 2.11], [1.65, 1.05, 8.85], [6.03, 0.47, 4.31], [6.59, 6.79, 6.69], [2.54, 6.25, 7.99], [0.15, 10.33, 4.55], [7.56, 9.01, 6.01], [8.61, 3.19, 0.36], [0.43, 7.62, 6.14], [7.42, 0.87, 2.11], [0.49, 2.38, 0.54], [3.3, 3.1, 7.71], [6.61, 0.6, 10.53], [7.11, 5.2, 1.57], [9.33, 4.11, 3.2], [2.8, 6.66, 1.75], [3.24, 9.63, 0.5], [7.03, 4.3, 6.51], [2.84, 1.21, 0.3], [8.9, 6.7, 5.34], [8.59, 10.72, 4.17], [10.15, 1.69, 3.37], [10.37, 5.28, 7.0], [6.8, 7.05, 4.06], [4.57, 5.4, 10.65], [4.52, 5.09, 5.77], [10.83, 5.42, 1.06], [2.38, 0.07, 2.66], [9.0, 1.0, 9.66], [0.61, 3.21, 7.92], [5.28, 5.3, 8.25], [9.4, 7.63, 7.83], [10.22, 10.19, 2.05], [4.2, 7.8, 9.43], [1.07, 1.12, 5.95], [2.48, 6.91, 4.14], [6.86, 9.33, 2.85], [3.84, 7.96, 6.72], [1.73, 4.42, 5.77], [10.26, 3.2, 5.55], [10.66, 8.02, 0.43], [4.78, 8.62, 4.32]], "Si": [[3.13, 7.75, 8.26], [7.2, 3.89, 0.66], [3.95, 9.16, 5.63], [7.19, 10.8, 3.38], [0.37, 4.01, 6.52], [7.24, 2.7, 6.24], [7.94, 10.72, 9.94], [10.51, 6.87, 1.57], [9.43, 2.9, 4.23], [6.18, 1.18, 1.1], [10.02, 6.78, 6.59], [4.99, 0.94, 5.42], [5.79, 5.34, 6.7], [2.01, 2.55, 8.49], [10.19, 9.55, 0.54], [10.03, 0.07, 3.44], [2.09, 2.65, 0.52], [7.48, 7.53, 5.5], [3.31, 0.07, 1.4], [5.83, 8.14, 3.22], [5.89, 5.6, 9.74]]}}, "density": {"method": "The volume that VASP's r²SCAN+rVV10 gave after the learned potential's quench.", "known_error": "It was 4% from the measured density (root mean square) in 45 oxide glasses and dense films.", "g_per_cm3": 2.54}, "thermal_conductivity": {"method": "Calculated by the harmonic theory of Allen and Feldman, in r²SCAN+rVV10 without spin, by our plane-wave PAW DFT code. That relaxed the cell's atoms again at its volume, to 0.003 eV/Å, and found its force constants by perturbation theory, at 500 eV and Γ. They were interpolated to 4×4×4 wavevectors, with the long-ranged forces of the Born charges. A mode's diffusivity sums its couplings to the others by the heat flux, and we gave that sum's delta function a Gaussian's standard deviation of 1.4 meV, which is four spacings of the lower half of the modes. The modes have Bose–Einstein statistics, and the structure is frozen at every temperature. Anharmonicity, the long free paths of sound waves, any electrons' heat and a film's interfaces are left out.", "known_error": "It usually reads low, and it failed its check on films. For about 55 bulk oxide glasses at room temperature, it gave a median 0.8 of the measured value, and 0.65 to 1.1 for eight in ten. About a quarter of those were measured as diffusivities, which we multiplied by our own heat capacities. For 19 oxide and nitride films the median was 0.8 too, but that range was 0.5 to 1.6, and it predicted the changes between one laboratory's films no better than assuming none. In–Zn and In–Ga–Zn oxides read 0.45 to 0.75, and no oxide of Hf or Zr could be checked. Other temperatures are nearly unchecked, and the cold values can be much lower still, as Si₃N₄'s was at 100 K.", "at_300_k_w_per_m_k": 0.95, "along_x_y_and_z_at_300_k_w_per_m_k": [0.937, 1.01, 0.907], "by_temperature_w_per_m_k": {"100 K": 0.467, "150 K": 0.661, "200 K": 0.792, "250 K": 0.884, "300 K": 0.95, "400 K": 1.04, "500 K": 1.09, "600 K": 1.12}}, "dielectric_response": {"method": "Perturbation theory in r²SCAN+rVV10 by our DFT code, on a shifted 2×2×2 mesh, with the ions' part from the harmonic modes at Γ. One soft mode can dominate that part in a cell.", "known_error": "These weren't themselves checked against measurements. In 356 oxide cells both constants were a median 2% above those of a method in VASP, whose static constant erred by about 25% against measured oxides. That one was 1.6 to 1.8 times too high for five of nine films with much La or Zr, and only 0.4 to 0.6 of the four highest measured constants, those of Nb₂O₅, SrTa₂O₆, LaLuO₃ and a bismuth borate.", "electronic_dielectric_constant": 2.4, "static_dielectric_constant": 6.02, "mean_born_charges_e": {"B": 1.99, "Mg": 2.02, "O": -1.66, "Si": 3.09}}, "run_times": ["r²SCAN+rVV10 relaxation, perturbation theory with a field and Allen–Feldman sums in our DFT code (100 atoms): 368 s on 16 vCPUs (AMD EPYC)."]}